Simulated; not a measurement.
{"formula": "RbKUBr6", "space_group": "P-31c", "property": "refractive index and optical absorption", "method": {"name": "r²SCAN+U by independent particles, moved to HSE06's gap, without excitons, local fields, phonons or spin–orbit coupling", "program": "dft", "known_error": "We have no test on magnets, and in our tests on 54 other crystals with direct gaps over 1.2 eV, it missed the refractive index measured below the gap by 3% on average."}, "notes": ["In a magnet one shift for all transitions is crude, and those within an ion's own shell, which colour many such crystals, are missing. With uranium, spin–orbit coupling could lower the edge by anything from almost nothing to about 1.2 eV, and no value from this spectrum is corrected for that. If p, d or f levels of uranium form a band edge, spin–orbit coupling mixes them, which can brighten a weak or forbidden transition, though not one that parity forbids. r²SCAN+U misplaces the f levels of uranium, so the transitions from or to them are unreliable.", "Spin–orbit coupling, which is left out, splits a partly filled f shell, and may change the gap and this spectrum markedly.", "The onsets share the error of HSE06's gap. We have no test on such magnets, and in our tests on four magnetic dioxides of actinides HSE06 missed the measured gap by 0.3 eV on average.", "The remaining notes are on the crystal's structure and ground state.", "The ground state's moments on uranium are the spins alone, without the orbital moments that spin–orbit coupling brings. The real moments on uranium, and their order, may be quite different, or they may vanish.", "In our tests on UO₂, CeO₂ and CeF₃, the gap in r²SCAN+U was about 1 to 3 eV too narrow (against the measured gaps in Chen and Kaltsoyannis, J. Phys. Chem. C 126, 11426, 2022; Lukens et al., Chemical Science, 2023; and Itoh et al., Journal of Luminescence, 2009).", "With spin–orbit coupling a gap in r²SCAN+U is usually too narrow, so it needn't be nearer the real one than the gap without.", "r²SCAN+U can choose the wrong magnetic order, or give one to a crystal that really has none."], "caution": "The crystal's structure or ground state is in some doubt; see the notes after the results.", "values": {"refractive_index_at_long_wavelengths": 1.66, "electronic_permittivity": 2.76, "refractive_index_at_589_nm": 1.69, "refractive_index_at_589_nm_by_polarisation": {"across c": 1.7, "along c": 1.69}, "birefringence_at_long_wavelengths": 0.008, "birefringence_at_589_nm": 0.008, "abbe_number": 27, "onset_of_direct_absorption_at_1_per_μm_eV": 4.0, "onset_above_band_gap_eV": 0.82, "onset_of_direct_absorption_at_10_per_μm_eV": 4.16, "direct_absorption_at_589_nm_per_μm": 0, "efficiency_of_an_ideal_solar_cell_0.5_μm_thick_by_direct_absorption_percent": 0.3}, "structure": {"cell": {"a": 8.057, "c": 13.664}, "sites": [["Rb", "2b", 0, 0, 0], ["K", "2c", "1/3", "2/3", 0.25], ["U", "2d", "2/3", "1/3", 0.25], ["Br", "12i", 0.0465, 0.3891, 0.6309]], "relaxed_in": "r²SCAN+U (U = 1 eV on uranium)", "starting_structure": "a calculated one from the Alexandria database"}, "ground_state": {"method": "r²SCAN+U", "program": "dft", "energy_above_hull_meV_per_atom": 27, "magnetic_order": "ferromagnetic", "kind_of_order_is_decided_in_this_method": false}, "notes_on_the_results": {"notes": ["Every transition is moved up by 1.35 eV, which makes the least direct gap 3.18 eV, as in HSE06. That is also its band gap.", "The transition across r²SCAN+U's least direct gap, at M, is forbidden or nearly so: its Kane energy 2|p|²/m is under 0.01 eV. The first transition at that point whose mean Kane energy is 1 eV or more lies 2.51 eV higher.", "Direct absorption that is under 1 per μm, but can still matter in a thick piece, begins at the least direct gap of 3.18 eV.", "The polarisations' onsets lie close together: their spread, from where one reaches 1 per μm to where all do, is 0.02 eV.", "Up to 10 eV, the mean ε₂, smoothed by 0.1 eV, has 5 peaks, of which the lowest in energy and the most prominent are 0.56 at 4.2 eV, 0.64 at 4.7 eV, 1.7 at 5.7 eV and 4.3 at 7.4 eV.", "Sunlight (AM1.5G) offers 1.1 mA/cm² above the band gap of 3.18 eV, of which a film 500 nm thick on a mirror, with no reflection at its front, absorbs 0.1. With only the radiative loss of a perfect absorber with that gap, a film's efficiency would be 0.3%.", "The remaining notes are on the crystal's structure and ground state.", "The magnetic order is undecided, since the lowest states are too close to rank with confidence. The spins lie 8.1 Å or more apart and hardly couple, so they would be paramagnetic at all but the lowest temperatures."]}, "run_times": {"this_property": ["HSE06 single point with band energies (18 atoms, 12 k-points, bands at 2 k-points, spin-polarised): 14 min on 16 vCPUs (Intel Xeon).", "HSE06 single point with band energies (18 atoms, 12 k-points, bands at 2 k-points, spin-polarised): 5.0 min on 32 vCPUs (Intel Xeon).", "PBEsol+U single point, 2 runs (18 atoms, 2×2×2 k-mesh, spin-polarised): 32 to 45 s each on 4 vCPUs (Intel Xeon).", "PBEsol+U search for the lowest filling of the orbitals (18 atoms, 2×2×2 k-mesh, spin-polarised, light settings): 2.2 min on 4 vCPUs (Intel Xeon).", "r²SCAN+U single point with independent-particle optics, 2 runs (18 atoms, 75 k-points, spin-polarised): 40 s (1 k-point for the optics, 65 empty bands) and 16 min (151 empty bands, k·p interpolation between the k-points) on 16 vCPUs (Intel Xeon).", "Together these used 11 vCPU-hours."]}}